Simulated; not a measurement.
{"formula": "NaZnVF6", "space_group": "P-31c", "property": "magnetic ground state among collinear orders", "method": {"name": "r²SCAN+U (U = 1 eV on V)", "program": "dft", "known_error": "On oxides and halides with a U in our tests, it told rightly whether a magnet has a net moment or is an antiferromagnet in 158 of 184, missed measured ordered moments by 0.3 μB on average, and gave an order to 10 of 11 that really have none. Its competing phases and elements may have used any of our builds. Put on one zero, their energies agreed within 0.13 meV per atom in nine of ten, but about one magnetic run in fifty ended in another state."}, "notes": ["The moments are spins alone, and a site's is that within a sphere whose radius is about 0.4 of its atom's shortest bond.", "In our tests on five chlorides and bromides, the gap in r²SCAN with a U was up to 1.5 eV too narrow. We have tested no fluoride, whose gap may be several eV too narrow."], "caution": "Some of these results are doubtful; see the notes after them.", "values": {"magnetic_order": "ferromagnetic", "kind_of_order_is_decided_in_this_method": false, "net_moment_μB_per_formula_unit": 2.0, "magnetisation_T": 0.2, "site_moments_μB": {"V": 1.55}, "list_of_orders": [{"order": "spins opposed in 2/3 of the V–V pairs at 5.26 Å and 1/3 at 5.67 Å", "energy_meV_per_magnetic_atom": -0.1}, {"order": "spins opposed in 2/3 of the V–V pairs at 5.26 Å and half at 5.67 Å", "energy_meV_per_magnetic_atom": -0.1}, {"order": "spins opposed in 2/3 of the V–V pairs at 5.26 Å and 2/3 at 5.67 Å", "energy_meV_per_magnetic_atom": -0.1}, {"order": "parallel spins", "energy_meV_per_magnetic_atom": 0}]}, "structure": {"cell": {"a": 5.263, "c": 9.563}, "sites": [["Na", "2b", 0, 0, 0], ["Zn", "2c", "1/3", "2/3", 0.25], ["V", "2d", "2/3", "1/3", 0.25], ["F", "12i", 0.0126, 0.3639, 0.6403]], "relaxed_in": "r²SCAN+U (U = 1 eV on V)", "starting_structure": "a calculated one from the Alexandria database"}, "ground_state": {"method": "r²SCAN+U", "program": "dft", "energy_above_hull_meV_per_atom": 20}, "notes_on_the_results": {"notes": ["By their coarse meshes of k-points, the list's energies can be several meV off.", "The lowest orders that were compared lie within 1 meV per magnetic atom of each other, so in this method the crystal would order only below about 10 K, if at all, unless other pairs of spins couple more strongly.", "The magnetic order is undecided, since the lowest states are too close to rank with confidence. One of them has opposed spins and no net moment, and the values are for another.", "This is the lowest state found from seven collinear starts. The list's distances and energies, per V, are from rougher runs with fewer k-points, on the structure relaxed from parallel spins. The differences below zero are too small for those runs to tell, and the lowest had no final run. In the rougher runs, an opposed order at −0.1 meV per V has a gap in r²SCAN+U that is 0.08 eV wider than parallel spins'. The list leaves out further states, from 0.0 up.", "The electrons with a U may settle in several states, and this is the lowest that a search found in this cell."]}}